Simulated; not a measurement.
{"formula": "ZnGaAlSe4", "space_group": "I-4", "property": "phonon spectrum", "method": {"name": "harmonic phonons by finite displacements in r²SCAN", "program": "The DFT code for the forces and phonopy 4.13 for the interpolation, with our own scripts for the force constants and sums", "known_error": "In our tests of r²SCAN on insulators without moments, the highest optical frequency at Γ, without any longitudinal shift, was typically 1.3% from the measured one (91 crystals) and the entropy at 298 K 1.2% (62), with nine in ten within about 6 and 4%, but one soft polar mode was 30% too low."}, "notes": ["The force constants are from frozen waves at 4 distinct wavevectors, on a superlattice that is at least 10 Å across.", "The LO–TO splitting is from Born charges and ε∞ found by perturbation theory with r²SCAN.", "The optical frequencies at Γ are without the shift of the longitudinal modes.", "The sums over the modes are given whether or not the crystal survives to each temperature, and leave out anharmonicity and thermal expansion.", "An instability between the calculated wavevectors could be missed, as could a weak one to a uniform strain.", "The Debye temperature is that of a Debye spectrum with the same mean frequency, and can lie far from the usual one, which rests on the sound waves.", "The dispersion's lines are in the reciprocal axes of the conventional cell, and run from Γ up to the wave that doubles the primitive cell. A point with * is interpolated, which is least sure for the lowest branches, and can make a real mode imaginary. At ζ = 0 the longitudinal modes have their shift for that direction.", "Wavevectors q are in the reciprocal axes of the conventional cell.", "The remaining notes are on the crystal's structure and ground state.", "The gap in r²SCAN is typically 20 to 30% too narrow, by our tests."], "caution": "The crystal's structure or ground state is in some doubt; see the notes after the results.", "structure": {"cell": {"a": 5.456, "c": 11.304}, "sites": [["Zn", "2a", 0, 0, 0], ["Ga", "2c", 0, 0.5, 0.25], ["Al", "2d", 0, 0.5, 0.75], ["Se", "8g", 0.2343, 0.2373, 0.6211]], "relaxed_in": "r²SCAN", "starting_structure": "a calculated one from the Alexandria database"}, "values": {"has_imaginary_modes": false, "highest_frequency_cm-1": 395, "optical_frequencies_at_gamma_cm-1": [85, 85, 108, 111, 117, 117, 141, 196, 203, 204, 208, 208, 228, 228, 250, 334, 334, 379], "highest_longitudinal_frequency_at_gamma_cm-1": 395, "frequencies_at_zone_boundary_cm-1": {"q = (1/2, 1/2, 0)": [52, 60, 60, 67, 77, 79, 96, 118, 122, 177, 185, 191, 210, 214, 217, 229, 232, 257, 338, 348, 379], "q = (1/2, 0, 1/2)": [55, 69, 81, 83, 93, 102, 104, 119, 123, 152, 165, 186, 200, 218, 219, 237, 238, 249, 341, 353, 361], "q = (0, 0, 1)": [60, 60, 72, 72, 83, 96, 97, 108, 108, 155, 176, 206, 210, 210, 221, 230, 230, 251, 342, 342, 393]}, "dispersion_cm-1": {"(ζ, 0, 0)": {"ζ = 0": [0, 0, 0, 85, 86, 108, 111, 117, 118, 141, 196, 203, 204, 208, 213, 228, 246, 250, 334, 362, 379], "ζ = 1/4*": [37, 45, 55, 88, 95, 97, 104, 118, 120, 143, 185, 194, 201, 214, 217, 231, 245, 249, 337, 361, 368], "ζ = 1/2*": [60, 68, 70, 86, 95, 104, 107, 117, 120, 153, 168, 182, 201, 218, 219, 237, 239, 249, 341, 357, 358], "ζ = 3/4*": [60, 69, 74, 81, 89, 95, 100, 113, 117, 157, 170, 193, 207, 215, 218, 233, 241, 247, 341, 349, 377], "ζ = 1": [60, 60, 72, 72, 83, 96, 97, 108, 108, 155, 176, 206, 210, 210, 221, 230, 230, 251, 342, 342, 393]}, "(ζ, ζ, 0)": {"ζ = 0": [0, 0, 0, 85, 86, 108, 111, 117, 118, 141, 196, 203, 204, 208, 213, 228, 246, 250, 334, 362, 379], "ζ = 1/8*": [22, 29, 46, 85, 94, 100, 106, 117, 120, 142, 190, 198, 203, 210, 217, 229, 245, 251, 336, 361, 373], "ζ = 1/4*": [40, 58, 72, 80, 87, 95, 102, 113, 122, 149, 185, 192, 203, 213, 219, 230, 244, 250, 340, 356, 367], "ζ = 3/8*": [50, 67, 69, 76, 80, 82, 90, 117, 123, 164, 189, 190, 205, 215, 217, 230, 237, 254, 341, 349, 373], "ζ = 1/2": [52, 60, 60, 67, 77, 79, 96, 118, 122, 177, 185, 191, 210, 214, 217, 229, 232, 257, 338, 348, 379]}, "(0, 0, ζ)": {"ζ = 0": [0, 0, 0, 85, 85, 109, 117, 117, 120, 141, 196, 203, 208, 208, 214, 228, 228, 256, 334, 334, 395], "ζ = 1/4*": [19, 19, 29, 85, 85, 106, 116, 116, 117, 144, 196, 199, 209, 209, 217, 228, 228, 255, 335, 335, 395], "ζ = 1/2*": [36, 36, 55, 82, 82, 101, 110, 112, 112, 149, 188, 201, 210, 210, 220, 229, 229, 253, 338, 338, 394], "ζ = 3/4*": [51, 51, 75, 77, 77, 96, 103, 109, 109, 153, 180, 204, 210, 210, 221, 230, 230, 252, 341, 341, 394], "ζ = 1": [60, 60, 72, 72, 83, 96, 97, 108, 108, 155, 176, 206, 210, 210, 221, 230, 230, 251, 342, 342, 393]}}, "density_of_states": {"bin_width_cm-1": 20, "percent_of_modes": [0, 1, 6, 9, 13, 10, 4, 3, 4, 7, 14, 7, 7, 0, 0, 0, 1, 8, 4, 1]}, "mean_frequency_cm-1": 177, "mean_frequency_by_element_cm-1": {"Zn": 146, "Ga": 175, "Al": 309, "Se": 153}, "debye_temperature_of_the_mean_frequency_K": 340, "widest_gap_cm-1": 76, "branch_groups": [{"branches": 9, "range_cm-1": [0, 134], "kinetic_energy_percent": {"Se": 65, "Zn": 16, "Ga": 14}}, {"branches": 6, "range_cm-1": [141, 221], "kinetic_energy_percent": {"Se": 73, "Zn": 24}}, {"branches": 3, "range_cm-1": [228, 258], "kinetic_energy_percent": {"Ga": 53, "Se": 44}}, {"branches": 3, "range_cm-1": [334, 395], "kinetic_energy_percent": {"Al": 82, "Se": 16}}], "zero_point_energy_meV_per_atom": 33.0, "vibrational_free_energy_meV_per_atom": {"50 K": 32, "100 K": 28, "200 K": 9, "298 K": -21, "600 K": -156, "1000 K": -394}, "vibrational_entropy_J_per_K_mol_atoms": {"50 K": 4.1, "100 K": 12.0, "200 K": 24.9, "298 K": 33.8, "600 K": 50.5, "1000 K": 63.1}, "isochoric_heat_capacity_J_per_K_mol_atoms": {"50 K": 7.6, "100 K": 15.2, "200 K": 21.3, "298 K": 23.1, "600 K": 24.5, "1000 K": 24.8}, "isochoric_specific_heat_at_298_K_J_per_g_K": 0.339, "mean_on_site_force_constant_N_per_m": {"Zn": 99, "Ga": 153, "Al": 167, "Se": 135}, "rms_displacement_along_one_axis_at_298_K_Å": {"Zn": 0.112, "Ga": 0.098, "Al": 0.097, "Se": 0.097}, "rms_displacement_along_one_axis_at_0_K_Å": {"Zn": 0.048, "Ga": 0.044, "Al": 0.052, "Se": 0.043}, "rms_displacement_by_axis_at_298_K_Å": {"Zn": {"c": 0.107, "perpendicular to c": 0.115}, "Ga": {"c": 0.102, "perpendicular to c": 0.097}, "Al": {"c": 0.102, "perpendicular to c": 0.095}, "Se": {"c": 0.096, "perpendicular to c": 0.098}}}, "ground_state": {"method": "r²SCAN", "program": "dft", "energy_above_hull_meV_per_atom": 10, "magnetic_order": "none"}, "notes_on_the_results": {"notes": ["The zone's boundary is listed only where a wave doubles the cell. The softest mode there has 56% of its kinetic energy on Se, 29% on Zn and 12% on Ga. Zn moves furthest.", "The remaining notes are on the crystal's structure and ground state.", "Another structure of this formula, one from OQMD in space group I-4 too but with its atoms arranged differently, lies 9 meV per atom below the crystal."]}, "run_times": {"this_property": ["r²SCAN single point, 51 runs: from 18 s (7 atoms, 128 k-points) to 1.8 min (14 atoms, 64 k-points) on 4 vCPUs (Intel Xeon), summing to 52 min.", "r²SCAN DFPT permittivity and Born charges with their ground state (7 atoms, 5×5×5 k-mesh, further k-points of its own for the field's response): 19 s on 16 vCPUs (AMD EPYC).", "phonopy, phonon spectrum and thermal properties from given force constants (7 atoms): 2 s on 4 vCPUs (Intel Xeon).", "phonopy, phonon density of states from given force constants (7 atoms): 2 s on 4 vCPUs (Intel Xeon).", "phonopy, phonon dispersion from given force constants (7 atoms): 1 s on 4 vCPUs (Intel Xeon).", "Together these used 3.5 vCPU-hours."]}}